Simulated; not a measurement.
{"formula": "La2O2(O2)", "space_group": "C2/m", "property": "Seebeck coefficient against doping and temperature", "of": {"carriers": "holes"}, "method": {"name": "Boltzmann equation at a constant relaxation time, on r²SCAN's bands with spin–orbit coupling", "program": "The DFT code and BoltzTraP2 26.3.1", "known_error": "In our only tests with gaps over 1 eV in r²SCAN, on three oxides and TiCoSb, whose gaps reach 2.2 eV, it fell short of all 14 measured coefficients, typically by a third."}, "notes": ["BoltzTraP2 interpolated the bands from 570 k-points that symmetry leaves distinct, and misses further points near the edges by about 1 meV.", "Each mass is that of one parabolic band with as many holes and the same conductivity or Seebeck coefficient.", "The values without an axis are for grains of all orientations side by side. In so low a symmetry the axes are the conductivity's principal ones, which are found anew at each doping and temperature.", "While one sign of carrier conducts, the coefficient depends on how the relaxation time changes with energy, and not on its length. The second set of values has scattering in proportion to the density of states, which in doped crystals missed measurements by more, nearly always falling short, and sometimes had the wrong sign.", "Doping only moves the Fermi level in the static crystal's bands, which is crude at 10²¹ per cm³. Phonon drag and polarons are left out, and whether the crystal can be so doped or so heated isn't calculated.", "The remaining notes are on the crystal's structure and ground state.", "The gap in r²SCAN is typically 20 to 30% too narrow, by our tests."], "caution": "Some of these results are doubtful; see the notes after them.", "values": {"net_doping_per_cm3": [1e+18, 1e+19, 1e+20, 1e+21], "seebeck_coefficient_microvolt_per_K": {"300 K": [675, 477, 286, 141], "600 K": [799, 601, 404, 219], "900 K": [848, 650, 452, 257]}, "seebeck_coefficient_with_scattering_by_density_of_states_microvolt_per_K": {"300 K": [591, 393, 201, 57], "600 K": [707, 509, 313, 138], "900 K": [778, 580, 382, 196]}, "seebeck_coefficient_by_axis_microvolt_per_K": {"best conducting": {"300 K": [663, 465, 272, 116], "600 K": [772, 574, 377, 192], "900 K": [827, 629, 431, 238]}, "second": {"300 K": [664, 466, 274, 128], "600 K": [803, 605, 410, 242], "900 K": [871, 673, 475, 280]}, "third": {"300 K": [823, 625, 434, 250], "600 K": [859, 661, 460, 236], "900 K": [850, 651, 452, 251]}}, "conductivity_over_relaxation_time_1e18_per_ohm_m_s": {"300 K": [0.011, 0.11, 1.0, 8.7], "600 K": [0.0083, 0.083, 0.82, 7.7], "900 K": [0.0068, 0.068, 0.68, 6.5]}, "conductivity_over_relaxation_time_by_axis_1e18_per_ohm_m_s": {"best conducting": {"300 K": [0.018, 0.18, 1.7, 13], "600 K": [0.012, 0.12, 1.1, 10], "900 K": [0.0085, 0.085, 0.84, 7.8]}, "second": {"300 K": [0.012, 0.12, 1.1, 8.8], "600 K": [0.0085, 0.084, 0.84, 8.0], "900 K": [0.0075, 0.075, 0.75, 7.4]}, "third": {"300 K": [0.0024, 0.024, 0.25, 4.0], "600 K": [0.0048, 0.048, 0.48, 5.0], "900 K": [0.0044, 0.044, 0.44, 4.2]}}, "fermi_level_below_the_valence_band_top_eV": {"300 K": [-0.14, -0.08, -0.01, 0.07], "600 K": [-0.35, -0.23, -0.11, 0.03], "900 K": [-0.58, -0.4, -0.22, -0.03]}, "conductivity_mass_in_electron_masses": {"300 K": [2.6, 2.6, 2.7, 3.2], "600 K": [3.4, 3.4, 3.4, 3.7], "900 K": [4.2, 4.2, 4.2, 4.4]}, "seebeck_mass_in_electron_masses": {"300 K": [4.1, 4.1, 4.2, 5.6], "600 K": [5.3, 5.3, 5.4, 5.7], "900 K": [5.2, 5.2, 5.2, 5.2]}, "highest_power_factor_over_relaxation_time_1e10_W_per_m_K2_s": {"300 K": 17, "600 K": 37, "900 K": 43}, "doping_at_that_power_factor_per_cm3": {"300 K": 1e+21, "600 K": 1e+21, "900 K": 1e+21}, "seebeck_coefficient_at_that_power_factor_microvolt_per_K": {"300 K": 141, "600 K": 219, "900 K": 257}, "gap_of_these_bands_eV": 3.22}, "structure": {"cell": {"a": 6.339, "b": 4.373, "c": 6.587, "beta": 93.94}, "sites": [["La", "4i", 0.1978, 0, 0.7335], ["O", "4g", 0, 0.3312, 0], ["O", "4i", 0.1787, 0, 0.3673]], "relaxed_in": "r²SCAN", "starting_structure": "a calculated one from the Alexandria database"}, "ground_state": {"method": "r²SCAN", "program": "dft", "energy_above_hull_meV_per_atom": 37, "magnetic_order": "none"}, "notes_on_the_results": {"notes": ["The bands have a gap of 3.22 eV, against a gap of 3.22 eV without spin–orbit coupling. r²SCAN puts empty f bands too low and filled ones too high, so these results would be unreliable if the narrow f bands of La lay near a band edge, which this calculation doesn't tell.", "Within 0.3 eV of their top, the valence bands have maxima at the zone-boundary point k = (1, 0, 0) (one valley) and at a point near k = (0.01, 0.56, 0) (2 valleys, 0.10 eV lower). Here k is in the reciprocal axes of the conventional cell. Valleys with a barrier of under 15 meV between them count as one.", "The highest power factor is sought among the dopings of 10¹⁷ to 10²¹ per cm³ that give the coefficient the carriers' own sign, and leave the Fermi level within 0.5 eV of the gap. At 300, 600 and 900 K it is still rising at one of those limits.", "The remaining notes are on the crystal's structure and ground state.", "The crystal lies 37 meV per atom above another structure of this formula, one built by analogy with a form of NdO₂, in space group C2/m too but with its atoms arranged differently."]}, "run_times": {"this_property": ["r²SCAN+SOC single point with band energies, 3 runs (6 atoms, 108 k-points): from 11 s (bands at 117 k-points) to 16 s (bands at 302 k-points) on 16 vCPUs (AMD EPYC), summing to 40 s.", "BoltzTraP2, band interpolation and Boltzmann transport (6 atoms, 7 bands, 570 irreducible k-points): 15 s on 4 vCPUs (AMD EPYC).", "BoltzTraP2, band interpolation and search for valleys (6 atoms, 7 bands, 570 irreducible k-points): 10 s on 4 vCPUs (AMD EPYC).", "Together these used 12 vCPU-minutes."]}}